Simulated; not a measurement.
{"formula": "CdZn3Se4", "space_group": "P-43m", "property": "point defect", "of": {"defect": "interstitial Se"}, "method": {"name": "HSE06 supercell at one k-point, with the atoms held where r²SCAN left them after a search in PBEsol, and corrected for its size", "program": "VASP 6.6.1, with our DFT code for the band gap and the permittivities, and pydefect 0.10.1 for the correction", "known_error": "This sort of defect wasn't checked systematically, but donors' levels deeper than 0.1 eV were 0.3 eV from measured ones on average, and anion vacancies' 0.5 eV."}, "notes": ["Each charge's spin was chosen at a k-point that splits degenerate levels, and in PBEsol unless another came close there, so a higher one may be the true one. Only its likeliest places were calculated, so a lower one may have been missed. Only the nearest neighbours are listed, so longer bonds may be left out.", "The remaining notes are on the crystal's structure and ground state.", "The gap in r²SCAN is typically 20 to 30% too narrow, by our tests."], "caution": "The crystal's structure or ground state is in some doubt; see the notes after the results.", "structure": {"cell": {"a": 5.783}, "sites": [["Cd", "1a", 0, 0, 0], ["Zn", "3c", 0, 0.5, 0.5], ["Se", "4e", 0.2615, 0.2615, 0.2615]], "relaxed_in": "r²SCAN", "starting_structure": "a calculated one from the Materials Project"}, "values": {"host_band_gap_eV": 2.1, "stable_charges": [1, 0], "transition_levels": [{"charges": "+1/0", "above_valence_band_eV": 0.44, "below_conduction_band_eV": 1.66}]}, "ground_state": {"method": "r²SCAN", "program": "our DFT code", "energy_above_hull_meV_per_atom": 14, "magnetic_order": "none"}, "notes_on_the_results": {"notes": ["Charges from +4 to −2 were calculated, in a supercell of 48 atoms whose images lie 10.0 Å apart. There, at one mean-value k-point, away from Γ, VASP relaxed 25 defect structures with PBEsol, and then, with r²SCAN, the best at each charge that the defect held. A relaxation stops, often at its first step in the second functional, once it is predicted to gain under 4 meV more in the first or 8 meV in the second, and that gain is counted. One that runs out of steps may have up to 50 meV left. The size correction (after Kumagai and Oba) uses a static permittivity of 9.7.", "VASP then ran HSE06 on four of the defect's structures and on the perfect cell, with the atoms held. Those are the states that were stable in r²SCAN or might become so, and the hybrid hasn't tested any other charge. The valence-band top is the perfect cell's highest level, moved by r²SCAN's step from its k-point to the true top, and the gap of 2.1 eV is HSE06's by our DFT code.", "As the Fermi level rises through the gap, the defect's charge goes from +1 to 0. (+1/0) lies 0.44 eV above the valence-band top and 1.66 eV below the conduction-band bottom. No negative state was found to be stable in the gap.", "Counting from the valence-band top, the study from r²SCAN's energies, in the same gap, has (+1/0) at 0.46 eV.", "At a charge of 0, it has 2 Zn at 2.37 to 2.74 Å, 1 Se at 2.39 Å and 1 Cd at 2.80 Å, and one Se atom has moved 1.3 Å away from it. At a charge of +1, with one unpaired electron and 71% of the atoms' spin on two Se, it has 1 Se at 2.31 Å and 1 Zn at 2.40 Å, and one Se atom has moved 1.0 Å away from it.", "The remaining notes are on the crystal's structure and ground state.", "Learned potentials relaxed some other structures of this formula and put them higher, and DFT didn't calculate them, so one may still be lower."]}, "run_times": {"this_property": ["Our DFT code, r²SCAN single point (8 atoms, 54 k-points): 6 s on 4 vCPUs (Intel Xeon).", "Our DFT code, HSE06 single point (8 atoms, 54 k-points): 16 s on 16 vCPUs (Intel Xeon).", "Our DFT code, r²SCAN single point with band energies (8 atoms, 5×5×5 k-mesh, bands at 4 k-points): 6 s on 4 vCPUs (Intel Xeon).", "Our DFT code, r²SCAN DFPT Γ-point phonons, permittivity and Born charges with their ground state (8 atoms, 5×5×5 k-mesh, 7×7×7 k-mesh for the density and further k-points of its own for the field's response): 54 s on 16 vCPUs (Intel Xeon).", "pydefect, finite-size charge corrections, 30 runs: 2 to 4 s each on 4 vCPUs (AMD EPYC), summing to 71 s.", "Its runs, timed or not, include those on the perfect crystal, and the semilocal search for the defect's structures."]}}